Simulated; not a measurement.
{"formula": "DyAsO4", "space_group": "I4_1/amd", "property": "elastic stiffness", "method": {"name": "r²SCAN, from the stresses under strains of about 1% with the atoms relaxed, at 0 K", "program": "our DFT code", "known_error": "In our tests of r²SCAN on semiconductors and insulators without moments, the bulk modulus was typically 6% from the measured one (167 crystals), and the shear modulus 4%, mostly too high (57)."}, "notes": ["The constants are the independent ones, in Voigt's notation, with x along a and y in the plane of a and b.", "The first three moduli are a polycrystal's, as Hill's means of Reuss's and Voigt's bounds, and they give the sound speeds and the Debye temperature. The hydrostatic bulk modulus is a single crystal's, in the limit of zero pressure. The minimum conductivity is Cahill's estimate of what vibrations alone would carry in the same solid fully disordered, at high temperature, and isn't the crystal's.", "An elastically stable crystal can still have unstable vibrations.", "With 4f held in the core, any softening from those electrons' order or their response to a strain is left out. In our tests on 19 such crystals of trivalent lanthanides, eight of them elements, the bulk modulus was typically 4% from the measured one.", "The remaining notes are on the crystal's structure and ground state.", "Dy is calculated as trivalent, with its 4f electrons held in the core, so their moment and levels are left out. Its PAW file is pslibrary's, regenerated with an added f projector that was set by agreement with VASP.", "The gap in r²SCAN is usually too narrow, but the 4f levels that are left out, above all Pr's and Tb's, can really lie inside a wide gap, and make the real one narrower still."], "caution": "Some of these results are doubtful; see the notes after them.", "structure": {"origin_choice": 2, "cell": {"a": 7.058, "c": 6.285}, "sites": [["Dy", "4a", 0, 0.75, 0.125], ["As", "4b", 0, 0.25, 0.375], ["O", "16h", 0, 0.0684, 0.2005]], "relaxed_in": "r²SCAN", "starting_structure": "a measured one from the Crystallography Open Database"}, "values": {"bulk_modulus_GPa": 146, "shear_modulus_GPa": 61.7, "young_modulus_GPa": 162, "poisson_ratio": 0.31, "elastically_stable": true, "elastic_constants_GPa": {"C11": 264, "C12": 43.4, "C13": 97.5, "C33": 336, "C44": 67.0, "C66": 20.4}, "density_g_per_cm3": 6.39, "hydrostatic_bulk_modulus_GPa": 143, "bulk_modulus_bounds_GPa": [143, 149], "shear_modulus_bounds_GPa": [50.7, 72.6], "universal_anisotropy_index": 2.2, "bulk_over_shear_modulus": 2.37, "young_moduli_along_x_y_z_GPa": [235, 235, 274], "linear_compressibilities_along_x_y_z_per_TPa": [2.83, 2.83, 1.33], "longitudinal_sound_speed_km_per_s": 5.97, "transverse_sound_speed_km_per_s": 3.11, "mean_sound_speed_km_per_s": 3.48, "debye_temperature_K": 440, "minimum_lattice_thermal_conductivity_W_per_m_K": 1.2}, "ground_state": {"method": "r²SCAN", "program": "our DFT code", "energy_above_hull_meV_per_atom": 0, "magnetic_order_without_4f_moments": "none"}, "notes_on_the_results": {"notes": ["The crystal is so anisotropic that its polycrystal's shear modulus, and what follows from that, is only a rough guide."]}, "run_times": {"this_property": ["Our DFT code, r²SCAN relaxation in a fixed cell for the elastic constants, 2 runs (12 atoms, 5×5×5 k-mesh): 11 s (5 steps) and 11 s (6 steps) on 16 vCPUs (AMD EPYC).", "Our DFT code, r²SCAN relaxation in a fixed cell for the elastic constants, 2 runs (12 atoms, 5×5×5 k-mesh, 3 steps): 18 s each on 4 vCPUs (AMD EPYC).", "Together these used 8.3 vCPU-minutes."]}}